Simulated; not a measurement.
{"material": "amorphous SiO₂/largely crystalline HfO₂ with an oxide layer of Th, at 3.6×10¹⁴ cations/cm²", "family": "thinner and thicker dipole layers between amorphous silica and largely crystalline hafnia", "design": {"dopant": "Th", "codopant": null, "share": 50, "cations": 4}, "added_cations_1e14_per_cm2": {"Th": 3.63}, "method": "Learned potentials made this structure. NEP89 quenched the two films, and PET-MAD relaxed them, and then, with every mass set to 25 u, melted the middle of the stack at 5000 K, held it at 3200 K for 4.5 ps, cooled it to 1400 K in 9 ps and then to 100 K, and relaxed it. r²SCAN at 500 eV (PAW, Γ point, dipole correction) then relaxed it for up to 12 steps, towards 0.12 eV/Å. Atoms tagged 0 stayed where the potentials put them, and those tagged 2 moved as one body. The undoped stacks' and crystalline oxides' values were calculated beforehand in the DFT code, with the same PAW files. A threshold shift is the vacuum step of a blank, which is the same stack with a layer of HfO₂, less this stack's. The blank's layer has as many cations as this one. What HSE06 adds to the blank is taken from a blank with eight. No cell was tested for whether bonds still join the silica to the hafnia.", "check_against_measurements": "At this dose the method failed its check. With La, Al and Y, mean shifts from the blank were 0.165 V off, where predicting no shift gives 0.166, though the three came out in the measured order. From the stack with no layer, which wasn't the check's zero, they were 0.05 V off. The measured values were interpolated or scaled from other doses, and the other elements and quantities are unchecked at this one. No measured shift was compared for Th.", "limits": "There is no silicon channel, gate metal or fixed charge, and the layer was put at the interface by hand. The potentials have no explicit long-range electrostatics. PET-MAD's energies favour large dipoles more than r²SCAN's do, so it probably exaggerates differences between layers. The slab's free faces can set its gap. The melt's height is fixed by an assumed volume for each oxide, which the added thickness mostly repeats.", "note": "This is one small glass. Its step scatters from glass to glass by 0.6 to 1.2 V, depending on the layer, so only the mean of many is a prediction. A state's shares are as the DFT code divides it among the atoms, and another division would give other shares.", "zero_of_the_shifts": "The blank only adds HfO₂ to HfO₂, which should shift nothing, yet its vacuum step lies 0.21 ± 0.05 V from that of the stack with no layer, for an unknown cause. So the zero of these shifts is unsure by about that much, and those from the blank were mostly more negative than the measured ones.", "threshold_shift_of_all_cells_V": {"mean": -0.391, "standard_error": 0.071, "cells": 128, "mean_from_the_stack_with_no_layer": -0.178}, "r2SCAN": {"vacuum_step_hafnia_less_silica_eV": -0.884, "slab_gap_eV": 4.284, "highest_filled_state_shares": {"Si": 0.0, "O": 0.95, "Hf": 0.05, "Th": 0.0}, "lowest_empty_state_shares": {"Si": 0.02, "O": 0.43, "Hf": 0.22, "Th": 0.33}, "threshold_shift_V": -0.936, "largest_force_left_eV_per_angstrom": 0.087, "dopants": {"Th": {"effective_coordination_number": 5.12, "oxygen_bond_angstrom": 2.297, "share_of_its_oxygens_on_Si": 0.32, "share_of_its_oxygens_on_Hf": 0.79}}, "Si_O_Si_bridges": 44, "oxygens_on_one_Si": 8, "O_O_bonds": 0}, "structure_from_the_learned_potentials": {"cell_angstrom": [10.5, 10.5, 28.0], "elements": "Si Si Si O O O O O Si O O O O O O O O O Si O Si O O O Si O O O O O Si O Si O O Si Si O Si Si Si O O O Si O O O Si O O Si O Si Si O O O O O O O O Si O O O Si Si O Si Si Hf O O Hf Hf O Hf O O O O O O Hf O Hf O Hf Hf O O Hf Hf O O O O Hf O O Hf O O O O Hf Hf Hf O Hf O O O O O Hf O O O O O Hf O Hf Hf O Hf O O O Hf O Hf O O O O O Hf O O O O O O Th O O Th Th Th O O O", "tags": "101000110010010110110100101010110101100011110110011011010001100101011000122122212221121222221212122211121121112211112121112121221111222221211121111111111111", "positions_angstrom": [[1.206, 5.892, 11.498], [5.356, 6.507, 5.808], [5.572, 1.522, 9.127], [4.18, 5.397, 5.647], [1.628, 4.806, 5.576], [1.114, 8.47, 7.742], [4.634, 2.14, 10.31], [8.714, 5.031, 9.536], [8.049, 5.33, 6.02], [6.78, 2.412, 8.473], [10.057, 1.194, 19.182], [6.089, 2.103, 5.956], [2.906, 4.525, 7.872], [3.687, 10.177, 10.384], [0.042, 10.028, 5.944], [8.624, 3.131, 11.488], [2.314, 4.988, 12.296], [6.75, 5.894, 5.215], [2.951, 5.564, 9.11], [4.493, 6.054, 16.824], [1.043, 8.726, 6.15], [3.922, 4.886, 10.24], [2.514, 9.02, 5.591], [9.442, 9.755, 8.276], [0.514, 1.857, 9.403], [4.476, 9.098, 7.494], [1.317, 7.384, 12.081], [7.927, 3.803, 6.528], [0.781, 9.894, 12.938], [8.487, 1.21, 6.725], [9.565, 4.181, 10.591], [2.013, 1.628, 9.92], [0.017, 8.71, 8.9], [3.213, 1.39, 12.36], [3.513, 2.834, 5.935], [3.332, 1.23, 10.745], [10.065, 0.029, 13.889], [0.571, 7.324, 5.49], [4.574, 1.642, 6.308], [4.758, 7.742, 8.328], [5.194, 9.55, 10.568], [9.857, 1.088, 10.282], [5.398, 8.16, 9.746], [6.164, 0.152, 9.807], [0.358, 5.767, 5.929], [0.14, 3.413, 9.654], [0.627, 9.187, 10.327], [5.62, 6.753, 7.391], [9.351, 6.058, 8.455], [1.566, 5.847, 9.921], [6.137, 5.689, 14.288], [4.083, 9.208, 5.914], [4.495, 4.042, 12.997], [8.827, 7.978, 13.765], [9.804, 0.37, 7.148], [9.688, 7.383, 9.278], [4.896, 7.964, 5.189], [0.142, 5.61, 7.55], [4.504, 1.344, 7.912], [8.99, 0.718, 12.822], [10.262, 5.178, 11.672], [0.369, 1.413, 7.852], [4.37, 0.25, 5.49], [3.959, 5.103, 11.873], [9.456, 5.36, 5.193], [9.505, 6.615, 14.32], [3.315, 7.041, 8.495], [0.403, 8.709, 11.865], [9.556, 1.744, 11.729], [8.207, 6.273, 7.341], [3.06, 4.377, 6.248], [7.349, 2.369, 6.937], [4.374, 4.989, 15.15], [10.036, 5.253, 22.755], [6.539, 8.06, 22.81], [8.36, 7.454, 18.579], [1.289, 9.211, 22.379], [10.038, 0.003, 22.756], [8.286, 3.96, 22.384], [8.353, 1.318, 17.038], [1.288, 7.741, 20.988], [1.286, 5.216, 20.797], [3.036, 5.253, 22.75], [9.387, 8.269, 12.233], [0.089, 1.211, 14.849], [3.038, 1.377, 21.28], [5.844, 3.847, 18.284], [8.289, 9.21, 22.383], [6.534, 2.81, 22.811], [6.536, 1.374, 21.286], [1.287, 3.961, 22.378], [8.285, 2.489, 20.997], [2.982, 6.424, 19.139], [3.038, 6.627, 21.28], [9.957, 2.513, 16.441], [4.796, 10.466, 20.798], [6.915, 9.208, 18.479], [3.038, 8.063, 22.806], [4.793, 5.217, 20.799], [4.788, 3.96, 22.381], [1.218, 1.675, 17.249], [4.216, 8.756, 17.969], [3.114, 2.299, 17.119], [8.288, 7.74, 20.994], [6.599, 1.281, 19.107], [8.514, 6.547, 16.902], [8.286, 5.214, 20.8], [10.006, 5.631, 16.005], [5.328, 7.589, 13.534], [1.313, 5.276, 18.638], [4.79, 7.741, 20.992], [10.035, 1.374, 21.283], [4.982, 1.171, 17.074], [8.107, 3.535, 15.927], [9.62, 9.124, 18.503], [7.242, 8.021, 13.732], [8.286, 10.464, 20.801], [6.595, 2.529, 17.142], [6.537, 5.251, 22.757], [10.086, 6.475, 19.201], [2.799, 3.831, 15.659], [1.202, 6.323, 16.81], [1.286, 10.466, 20.796], [8.343, 0.138, 18.699], [10.04, 8.062, 22.806], [5.071, 10.307, 18.669], [4.791, 9.211, 22.381], [1.285, 2.49, 20.989], [1.159, 0.06, 18.599], [9.359, 9.289, 14.638], [6.509, 6.557, 19.158], [10.496, 3.863, 14.948], [6.539, 6.624, 21.284], [4.788, 2.491, 20.991], [10.036, 6.626, 21.282], [6.538, 0.001, 22.759], [3.039, 0.003, 22.749], [10.384, 4.14, 17.572], [3.035, 2.813, 22.804], [4.662, 6.534, 11.988], [4.846, 5.481, 18.703], [3.081, 1.374, 15.13], [10.038, 2.812, 22.808], [1.562, 9.382, 17.131], [3.073, 0.886, 18.948], [3.609, 6.678, 14.438], [5.55, 3.257, 15.514], [7.157, 3.773, 13.882], [6.563, 1.783, 13.523], [0.435, 2.374, 12.241], [1.828, 2.818, 13.816], [4.798, 0.6, 13.945], [3.007, 7.944, 16.388], [4.574, 9.063, 14.797], [2.883, 3.907, 18.335], [5.351, 9.348, 12.176]]}, "structure_after_r2SCAN": {"cell_angstrom": [10.5, 10.5, 28.0], "elements": "Si Si Si O O O O O Si O O O O O O O O O Si O Si O O O Si O O O O O Si O Si O O Si Si O Si Si Si O O O Si O O O Si O O Si O Si Si O O O O O O O O Si O O O Si Si O Si Si Hf O O Hf Hf O Hf O O O O O O Hf O Hf O Hf Hf O O Hf Hf O O O O Hf O O Hf O O O O Hf Hf Hf O Hf O O O O O Hf O O O O O Hf O Hf Hf O Hf O O O Hf O Hf O O O O O Hf O O O O O O Th O O Th Th Th O O O", "tags": "101000110010010110110100101010110101100011110110011011010001100101011000122122212221121222221212122211121121112211112121112121221111222221211121111111111111", "positions_angstrom": [[1.256, 5.961, 11.479], [5.356, 6.507, 5.808], [5.595, 1.51, 9.099], [4.18, 5.397, 5.647], [1.628, 4.806, 5.576], [1.114, 8.47, 7.742], [4.706, 2.113, 10.312], [8.779, 4.988, 9.528], [8.049, 5.33, 6.02], [6.78, 2.412, 8.473], [10.6, 1.562, 19.043], [6.089, 2.103, 5.956], [2.906, 4.525, 7.872], [3.787, 10.133, 10.398], [0.042, 10.028, 5.944], [8.815, 3.146, 11.527], [2.379, 5.107, 12.282], [6.75, 5.894, 5.215], [2.971, 5.564, 9.108], [5.046, 6.247, 16.695], [1.043, 8.726, 6.15], [3.968, 4.924, 10.235], [2.514, 9.02, 5.591], [9.442, 9.755, 8.276], [0.603, 1.838, 9.408], [4.476, 9.098, 7.494], [1.414, 7.445, 12.057], [7.927, 3.803, 6.528], [0.99, 9.959, 12.867], [8.487, 1.21, 6.725], [9.692, 4.184, 10.572], [2.107, 1.568, 9.912], [0.017, 8.71, 8.9], [3.411, 1.369, 12.37], [3.513, 2.834, 5.935], [3.42, 1.183, 10.762], [10.385, 0.084, 13.948], [0.571, 7.324, 5.49], [4.574, 1.642, 6.308], [4.758, 7.742, 8.328], [5.313, 9.545, 10.499], [9.994, 1.103, 10.367], [5.468, 8.139, 9.71], [6.236, 0.134, 9.692], [0.358, 5.767, 5.929], [0.27, 3.413, 9.643], [0.675, 9.198, 10.291], [5.62, 6.753, 7.391], [9.351, 6.058, 8.455], [1.583, 5.862, 9.9], [6.452, 5.814, 13.93], [4.083, 9.208, 5.914], [4.468, 4.145, 13.003], [9.032, 8.041, 13.839], [9.804, 0.37, 7.148], [9.682, 7.385, 9.277], [4.896, 7.964, 5.189], [0.142, 5.61, 7.55], [4.504, 1.344, 7.912], [9.25, 0.786, 12.952], [10.313, 5.243, 11.645], [0.369, 1.413, 7.852], [4.37, 0.25, 5.49], [4.027, 5.226, 11.859], [9.456, 5.36, 5.193], [9.59, 6.56, 14.272], [3.315, 7.041, 8.495], [0.51, 8.775, 11.847], [9.786, 1.794, 11.822], [8.207, 6.273, 7.341], [3.06, 4.377, 6.248], [7.349, 2.369, 6.937], [4.787, 5.138, 15.03], [10.601, 5.584, 22.66], [7.104, 8.391, 22.715], [8.928, 7.803, 18.523], [1.855, 9.542, 22.284], [10.603, 0.334, 22.661], [8.852, 4.292, 22.289], [8.824, 1.59, 16.919], [1.853, 8.073, 20.894], [1.851, 5.548, 20.702], [3.602, 5.585, 22.656], [9.512, 8.341, 12.278], [0.489, 1.253, 14.879], [3.603, 1.709, 21.186], [6.415, 4.174, 18.358], [8.855, 9.542, 22.289], [7.1, 3.142, 22.716], [7.102, 1.706, 21.191], [1.852, 4.293, 22.284], [8.85, 2.821, 20.902], [3.525, 6.752, 18.992], [3.604, 6.959, 21.186], [10.488, 2.689, 16.468], [5.361, 10.798, 20.703], [7.485, 9.536, 18.412], [3.604, 8.395, 22.711], [5.358, 5.549, 20.704], [5.353, 4.292, 22.286], [1.781, 1.907, 17.131], [4.836, 9.051, 17.856], [3.66, 2.563, 17.049], [8.854, 8.072, 20.9], [7.167, 1.609, 19.038], [9.028, 6.886, 16.859], [8.852, 5.545, 20.706], [10.392, 5.759, 16.032], [5.577, 7.747, 13.423], [1.86, 5.546, 18.548], [5.355, 8.073, 20.898], [10.601, 1.706, 21.189], [5.547, 1.508, 17.023], [8.692, 3.978, 16.072], [10.209, 9.475, 18.462], [7.459, 8.247, 13.894], [8.852, 10.796, 20.706], [7.134, 2.889, 17.169], [7.102, 5.583, 22.663], [10.645, 6.801, 19.115], [3.226, 4.029, 15.596], [1.643, 6.528, 16.701], [1.851, 10.798, 20.702], [8.892, 0.458, 18.616], [10.606, 8.394, 22.712], [5.619, 10.617, 18.578], [5.356, 9.542, 22.287], [1.851, 2.821, 20.895], [1.692, 0.336, 18.521], [9.742, 9.289, 14.691], [7.073, 6.908, 19.07], [10.941, 3.977, 14.92], [7.104, 6.956, 21.19], [5.353, 2.823, 20.896], [10.602, 6.957, 21.188], [7.103, 0.332, 22.665], [3.604, 0.335, 22.654], [10.923, 4.362, 17.569], [3.601, 3.145, 22.71], [4.736, 6.65, 11.936], [5.43, 5.833, 18.604], [3.67, 1.617, 15.058], [10.603, 3.144, 22.713], [2.118, 9.619, 17.11], [3.627, 1.177, 18.869], [3.97, 6.874, 14.435], [6.133, 3.69, 15.584], [7.82, 4.106, 13.956], [6.985, 2.165, 13.63], [0.66, 2.468, 12.281], [2.229, 2.928, 13.774], [5.292, 0.774, 13.848], [3.516, 8.116, 16.402], [4.91, 9.268, 14.695], [3.404, 4.178, 18.255], [5.647, 9.427, 12.078]]}, "run_times": ["melt and quench of 2 cells with the learned potential PET-MAD, 64 runs (156 atoms): 2,173 to 4,870 s each on 4 vCPUs (AMD EPYC, Intel Xeon).", "r²SCAN relaxation, 128 runs (156 atoms): 116 to 802 s each on 16 vCPUs (AMD EPYC, Intel Xeon).", "HSE06 single point, 4 runs (156 atoms): 356 to 681 s each on 16 vCPUs (AMD EPYC, Intel Xeon)."]}